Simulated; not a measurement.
{"formula": "V6PdPt", "space_group": "Pm-3", "property": "optical response and colour of a metal", "method": {"name": "r²SCAN", "program": "dft", "known_error": "In our tests on 21 metals, its reflectance near 633 nm missed the measured one by 4 percentage points in the median, but by 19 to 28 in copper, TiN and AuAl₂, and in an earlier test by 38 in VN."}, "notes": ["The spectrum is that of independent particles, without local fields or spin–orbit coupling. The free electrons' damping isn't calculated, but taken as 0.1 eV. The transitions between bands are smeared by 0.1 eV, and their lifetimes, which would smooth peaks and dips, are left out.", "A reflectance is a flat surface's at normal incidence, and the colour is that of its mirror reflection in daylight. They and ε are means over polarisations. The film is free-standing and has that mean ε, and the sunlight is AM1.5G. The sphere is far smaller than the wavelength, and a value for a range is a mean over photon energy.", "These are the figures of the magnetic order that is given, and can change much with that order. The plasma energy and colour can be far off if the moments are false. Its magnetic order, with its orbitals, has less symmetry than the structure, and so adds to any difference between polarisations. Domains, or warmth, would average that part out.", "The lowest plasmon is taken as the first energy at which ε₁ rises through zero with an ε₂ under 2, or under 5 if that zero is sharp. The strongest peak of energy loss can lie far higher. Over 8 eV ε₁ often grazes zero, so the plasmon can be many eV wide, and another zero could have counted. Its energy hasn't been tested against measurement.", "The remaining notes are on the crystal's structure and ground state.", "r²SCAN can give a metal moments that are too large, or that the real one lacks, and can choose the wrong order."], "structure": {"cell": {"a": 4.796}, "sites": [["V", "6f", 0.2507, 0, 0.5], ["Pd", "1a", 0, 0, 0], ["Pt", "1b", 0.5, 0.5, 0.5]], "relaxed_in": "r²SCAN", "starting_structure": "a calculated one from the Open Quantum Materials Database"}, "values": {"unscreened_plasma_energy_of_free_electrons_eV": 2.55, "polarisation_of_plasmon_and_onset": "in the direction in which the crystal conducts best", "lowest_plasmon_eV": 11.11, "interband_onset_eV": null, "reflectance_percent": {"450 nm": 61, "550 nm": 67, "633 nm": 69, "650 nm": 69}, "permittivity_at_633_nm": {"ε1": -12, "ε2": 38}, "interband_ε2": {"0.5 eV": 123, "0.75 eV": 72, "1 eV": 56, "1.25 eV": 53, "1.5 eV": 53, "2 eV": 36, "3 eV": 17, "5 eV": 8.5}, "plasmonic_quality_−ε1/ε2_at_633_nm": 0.3, "colour_CIELAB": {"L*": 86, "a*": -1, "b*": 5, "C*": 6}, "sunlight_absorbed_by_an_opaque_piece_percent": 33, "daylight_through_a_10_nm_film_percent": 13, "width_of_hyperbolic_range_eV": null, "absorption_of_a_small_sphere_in_water_um2_per_um3": {"400 to 700 nm": 11, "700 to 1350 nm": 2.6}, "mean_interband_ε2_from_800_to_2500_nm": 65}, "ground_state": {"method": "r²SCAN", "program": "dft", "energy_above_hull_meV_per_atom": 27, "magnetic_order": "antiferromagnetic"}, "notes_on_the_results": {"notes": ["The free electrons' plasma energy is 2.55 eV (2.8 at 43° from c, 2.6 along a and 2.2 at 43° from b). The plasmon is given for light polarised in the direction in which the crystal conducts best. That polarisation's ε₁ first rises through zero at 0.24 eV, but with an ε₂ of 194 that is too damped to count as a plasmon. The lowest zero that is sharp, or has little loss, is the plasmon at 11.11 eV.", "For light polarised in the direction in which the crystal conducts best, the ε₂ of the transitions between bands is already over 1 at 0.3 eV, the lowest energy that is looked at, so no onset is given. A clear window, in which it stays under 1 just above the plasmon, is looked for only where the plasmon lies under 5 eV.", "At 633 nm, depending on the polarisation, the reflectance runs from 67 to 70%, a contrast of 3 points.", "The absorption of a small sphere of it in water has no strong, clear peak between 0.5 and 5 eV, but rises to 60 μm² per μm³ by 5 eV. The sphere's plasmon needs ε₁ near −3.5 and a small ε₂.", "From 0.42 eV to 0.97 eV, ε₁ is negative for one polarisation and positive for another, and that is the widest of several such stretches. But to count as hyperbolic it has to be larger in size than ε₂ in both, and no such range is 0.05 eV wide. Within that stretch it comes nearest at 0.53 eV, where ε is −11 + 122i along a and 12 + 123i at 30° from b.", "The order of its spins splits polarisations that the structure makes alike, so its contrast between polarisations and any hyperbolic range may owe something to that order, and aren't given as values."]}, "run_times": {"this_property": ["r²SCAN single point with independent-particle optics (8 atoms, 880 k-points, 440-point k-mesh for the optics, 133 bands, k·p interpolation between the k-points, spin-polarised): 2.2 min on 16 vCPUs (AMD EPYC)."]}}